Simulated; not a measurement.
{"formula": "TiNI", "space_group": "Pmmn", "property": "refractive index and optical absorption", "method": {"name": "r²SCAN+rVV10 by independent particles, moved to HSE06's gap, without excitons, local fields, phonons or spin–orbit coupling", "program": "dft"}, "caution": "Some of these results are doubtful; see the notes after them.", "values": {"refractive_index_at_589_nm": null, "onset_of_direct_absorption_at_1_per_μm_eV": null}, "structure": {"origin_choice": 2, "cell": {"a": 3.521, "b": 3.928, "c": 9.026}, "sites": [["Ti", "2a", 0.25, 0.25, 0.0777], ["N", "2b", 0.25, 0.75, 0.0342], ["I", "2b", 0.25, 0.75, 0.6796]], "relaxed_in": "r²SCAN+rVV10", "starting_structure": "a measured one from the Crystallography Open Database"}, "ground_state": {"method": "r²SCAN+rVV10", "program": "dft", "energy_above_hull_meV_per_atom": 0, "magnetic_order": "none"}, "notes_on_the_results": {"notes": ["The unshifted direct gap is under 0.15 eV. The dipoles grow as one over that gap, and a shift doesn't shrink them, so the absorption near the edge can be far too high. So none of the figures in these notes is given as a value.", "Optical spectrum by independent particles, in the DFT code with r²SCAN+rVV10, without excitons, local fields, phonons or spin–orbit coupling. Every transition is moved up by 0.48 eV, which makes the least direct gap 0.54 eV, as in HSE06. That is also its band gap.", "The transition across r²SCAN+rVV10's least direct gap, at Γ, is weak: its Kane energy 2|p|²/m is 0.35 eV, as a mean over polarisations (0.00 along a, 1.0 along b and 0.00 along c). The first one at that point whose mean Kane energy is 1 eV or more lies 0.78 eV higher.", "Averaged over polarisations, absorption reaches 1 per μm (10⁴ cm⁻¹) at 0.54 eV, which is at the band gap of 0.54 eV, and 10 per μm at 2.24 eV. At 589 nm (2.10 eV) it is 4.9 per μm.", "Some polarisation reaches 1 per μm at 0.54 eV, and at 1.42 eV all of them do, a spread of 0.88 eV. By axis, it is first reached at 0.63 eV along a, 0.54 eV along b and 1.42 eV along c.", "Up to 8 eV, the mean ε₂ has peaks of 3.2 at 0.7 eV, 2.0 at 1.5 eV, 12 at 3.6 eV and 6.0 at 5.6 eV.", "With the ions held, the mean permittivity is 10.16 in the static limit, for a long-wave index of 3.19 and a birefringence of 0.727. At 589 nm the mean refractive index is 3.33 (3.77 along a, 3.20 along b and 2.99 along c), with a birefringence of 0.776. That photon's energy lies above the direct gap, so the index there is the real part of a complex one, and can change fast with the wavelength. The mean index rises by 0.4273 from 656 to 486 nm, for an Abbe number of 5.5, which doesn't count, since the crystal absorbs at or near those wavelengths.", "Sunlight (AM1.5G) offers 65.2 mA/cm² above the band gap of 0.54 eV, of which a film 500 nm thick on a mirror, with no reflection at its front, absorbs 63.4. With only the radiative loss of a perfect absorber with that gap, the film's efficiency would be 16.4%.", "The shift exceeds the gap that it corrects, so the strength of the absorption near the edge is uncertain. Local fields would lower the index and the absorption most for light polarised perpendicular to its layers. If p, d or f levels of I form a band edge, spin–orbit coupling mixes them, which can brighten a weak or forbidden transition, though not one that parity forbids, and can shrink the spread between polarisations.", "The remaining notes are on the crystal's structure and ground state.", "In r²SCAN+rVV10, a gap as narrow as this crystal's is often half the real one, or less."], "on_the_method": {"known_error": "Our tests don't cover a spectrum that fails its checks."}}, "run_times": {"this_property": ["HSE06 single point with band energies, 2 runs (6 atoms, 120 k-points): 15 s (bands at 3 k-points) and 17 s (bands at 4 k-points) on 16 vCPUs (AMD EPYC).", "HSE06 single point (6 atoms, 120 k-points): 31 s on 16 vCPUs (AMD EPYC).", "r²SCAN+rVV10 single point with independent-particle optics, 2 runs (6 atoms, 504 k-points): 19 s (1 k-point for the optics, 19 empty bands) and 10 min (35 empty bands) on 4 vCPUs (AMD EPYC).", "Together these used 59 vCPU-minutes."]}}